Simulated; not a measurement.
{"formula": "Ba2YInTe5", "space_group": "Cmc2_1", "property": "the gap and the moments in a hybrid functional", "method": {"name": "a hybrid functional, starting from the crystal as relaxed in r²SCAN+rVV10", "program": "dft", "settings": {"hybrid": "B3LYP"}, "run_in": "B3LYP", "as_run": ["The DFT code calculated the crystal as relaxed in r²SCAN+rVV10, with no atom moved, in B3LYP, which has 20% exact exchange at every range, with parameters fitted to molecules."], "in_general": "Bands and any moments are made self-consistent in the hybrid from the ground state's magnetic order, with atoms held and without spin–orbit coupling. The less a crystal screens, the more exact exchange it needs. In our tests against 125 nonmagnetic solids' measured gaps, HSE06 was mostly nearer where PBE0 gave under 5 eV, which averaged 0.5 too wide. PBE0 was nearer above. Beyond 6.5 eV both fell short. The DFT code gives the levels and the moments, and our own scripts find the band edges among them.", "caveats": ["Spin–orbit coupling, which is left out, may narrow this gap. In our tests on 257 tellurides, pooled over methods from PBE and r²SCAN to hybrids and G₀W₀, it took 0.2 eV off the gap in the median, and up to 0.6."]}, "notes": ["The DFT code calculated the crystal as relaxed in r²SCAN+rVV10, with no atom moved, in B3LYP, which has 20% exact exchange at every range, with parameters fitted to molecules."], "values": {"band_gap_by_B3LYP_in_eV": 1.73}, "structure": {"cell": {"a": 4.545, "b": 20.228, "c": 14.189}, "sites": [["Ba", "4a", 0, 0.1191, 0], ["Ba", "4a", 0, 0.1304, 0.3663], ["Y", "4a", 0, 0.2088, 0.6642], ["In", "4a", 0, 0.444, 0.249], ["Te", "4a", 0, 0.049, 0.6316], ["Te", "4a", 0, 0.2922, 0.0207], ["Te", "4a", 0, 0.3097, 0.3174], ["Te", "4a", 0, 0.3563, 0.681], ["Te", "4a", 0, 0.4956, 0.921]], "relaxed_in": "r²SCAN+rVV10", "starting_structure": "a measured one from the Crystallography Open Database"}, "notes_on_the_results": {"notes": ["Band gap (B3LYP): 1.73 eV, direct, at Γ. Spin–orbit coupling, which is left out, may narrow this gap. In our tests on 257 tellurides, pooled over methods from PBE and r²SCAN to hybrids and G₀W₀, it took 0.2 eV off the gap in the median, and up to 0.6. r²SCAN+rVV10's own gap is 1.06 eV, and direct."]}, "run_times": {"this_calculation": ["B3LYP single point with band energies (18 atoms, 24 k-points, bands at 2 k-points): 2.3 min on 32 vCPUs (Intel Xeon)."]}}